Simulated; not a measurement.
{"formula": "Sc2O", "space_group": "P-3m1", "property": "magnetic moments under pressure", "method": {"name": "r²SCAN, from cells of slightly less and more volume with the shape and atoms relaxed, at 0 K", "program": "dft", "known_error": "In our tests of r²SCAN on three strongly magnetic metals, the net moment's fall with pressure was within 12% of the measured one in two of them, but three times too small in YFe₂, and in 29 crystals whose d ln m/d ln V was 1 or more, another meta-GGA found no magnetic order in half, and typically differed by a factor of two in the rest."}, "notes": ["The remaining notes are on the crystal's structure and ground state.", "Without a U, r²SCAN can turn an insulating oxide or halide with moments into a metal.", "r²SCAN can give a metal moments that are too large, or that the real one lacks, and can choose the wrong order."], "caution": "The crystal's structure or ground state is in some doubt; see the notes after the results.", "values": {"log_moment_slope_with_log_volume": -0.39, "hydrostatic_bulk_modulus_GPa": 111}, "structure": {"cell": {"a": 3.179, "c": 5.276}, "sites": [["Sc", "2d", "1/3", "2/3", 0.2469], ["O", "1a", 0, 0, 0]], "relaxed_in": "r²SCAN", "starting_structure": "a calculated one from the Alexandria database"}, "ground_state": {"method": "r²SCAN", "program": "dft", "energy_above_hull_meV_per_atom": 30, "magnetic_order": "antiferromagnetic"}, "notes_on_the_results": {"notes": ["With 2% less and more volume (steps of 0.02 in ln V), and the shape and atoms relaxed, in the same magnetic order, the pressure changes by +2.31 and −2.13 GPa, which is a bulk modulus of 111 GPa. Each 1% of volume changes a by 0.33% and c by 0.34%.", "The integral of the spin density's size, which is 0.46 μB per atom, changes by +0.79% when squeezed and by −0.79% when stretched, so d ln m/d ln V is −0.39.", "The remaining notes are on the crystal's structure and ground state.", "Another structure of this formula, one from OQMD in space group I4_1/amd, lies 30 meV per atom below the crystal."]}, "run_times": {"this_property": ["r²SCAN relaxation in a fixed cell, 5 runs (6 atoms, 1,215 k-points, spin-polarised): from 7 s (1 step) to 12 s (3 steps) on 16 vCPUs (AMD EPYC), summing to 47 s."]}}